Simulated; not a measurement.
{"formula": "Ni2SbTe", "space_group": "Pbcm", "property": "Mössbauer parameters", "of": {"nucleus": "121Sb"}, "method": {"name": "r²SCAN", "program": "dft", "known_error": "In our tests its isomer shifts missed 16 measured ones by 0.5 mm/s on average, and its quadrupole couplings missed 83 measured ones of various elements, three of them Sb's, by 10% in the median."}, "notes": ["The parameters are for atoms at rest. Velocities are for the γ ray of 37.13 keV. The coupling is eQVzz, for the ground level's tabulated quadrupole moment Q of −543 mb (Stone, IAEA, INDC(NDS)-0833, 2021).", "The isomer shift is against InSb, from the density at the nucleus by a straight line that is fitted to the measured shifts of 16 sites. In our tests that line put InSb itself at +0.47 mm/s, and not at zero. How well it ranks similar crystals hasn't been tested.", "Spin–orbit coupling is left out, which can move the gradients at and beside Sb and Te. In our tests it moved some heavy elements' by next to nothing, and Bi's in Bi₂Se₃ by over half."], "structure": {"cell": {"a": 7.967, "b": 6.852, "c": 5.19}, "sites": [["Ni", "4c", 0.1255, 0.25, 0], ["Ni", "4c", 0.6291, 0.25, 0], ["Sb", "4d", 0.1205, 0.5862, 0.25], ["Te", "4d", 0.372, 0.0801, 0.25]], "relaxed_in": "r²SCAN", "starting_structure": "a calculated one from the Alexandria database"}, "values": {"sites": {"Sb": {"isomer_shift_mm_per_s": -0.03, "quadrupole_coupling_mm_per_s": -4.38, "Vzz_1e21_V_per_m2": 9.99, "asymmetry": 0.2, "Vzz_axis": "along c"}}}, "ground_state": {"method": "r²SCAN", "program": "dft", "energy_above_hull_meV_per_atom": 43, "magnetic_order": "none"}, "notes_on_the_results": {"notes": ["By Löwdin's projections, Sb's valence shell holds 1.74 s and 3.48 p electrons, of which the p orbital along the axis of Vzz holds 1.10 electrons, and the two across it 1.19 each on average. These counts move charge from anions to cations, so they compare only between sites with like neighbours, and to about 0.03 electron. In our tests an imbalance of under 0.2 electron followed the gradient poorly. In a few test crystals an s electron was worth about −19 mm/s of shift, and a p electron +1."]}, "run_times": {"this_property": ["r²SCAN single point with electric field gradients, 2 runs (16 atoms): 13 s (320 k-points) and 35 s (648 k-points) on 16 vCPUs.", "r²SCAN single point (16 atoms, 320 k-points): 23 s on 16 vCPUs (AMD EPYC).", "Together these used 19 vCPU-minutes."]}}